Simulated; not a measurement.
{"title": "Ligand exchange on a hydrogen-ended face, on Si(100)-(2×1), with one H on each dimer atom: Co(iPr-amd)₂ binds at Si–H and loses iPr-amd as HiPr-amd", "sort": "ligand exchange on a hydrogen-ended face", "process": "Steps of this sort occur in a precursor's half-cycle of atomic layer deposition. These molecules and this surface are one of many combinations that were calculated for comparison, and need not be a working process.", "equation": "Si–H* + Co(iPr-amd)₂ → Si–Co(iPr-amd)* + HiPr-amd", "notation": "A star marks what is bound to the surface. iPr-amd is N,N'-diisopropylacetamidinato.", "surface": "Si(100)-(2×1), with one H on each dimer atom", "molecules": ["Co(iPr-amd)₂, bis(N,N'-diisopropylacetamidinato)cobalt", "HiPr-amd, N,N'-diisopropylacetamidine"], "series": [{"series": "on several surfaces: Co(iPr-amd)₂ binds at X–H and loses iPr-amd as HiPr-amd", "what_changes": "the surface", "here": "Si(100)-(2×1), with one H on each dimer atom"}, {"series": "on Si(100)-(2×1), with one H on each dimer atom: M(iPr-amd)₂ binds at Si–H and loses iPr-amd as HiPr-amd", "what_changes": "the central atom M", "here": "Co"}, {"series": "on Si(100)-(2×1), with one H on each dimer atom: CoL₂ binds at Si–H and loses L as HL", "what_changes": "the ligand L", "here": "iPr-amd"}], "method": {"slab": "The slab was cut from the bulk crystal, with 7 atomic layers and an H-capped back. The lowest 2 layers and their H are held. The cell has r²SCAN+rVV10's own lattice constants. This is the flat monohydride, whereas a wafer that was last cleaned in HF is rougher and richer in H. For this record DFT relaxed all but the 32 held atoms of the slab's 80 (Si₅₆H₂₄), in a periodic cell of 10.87 by 10.87 Å at 90° (1.18 nm²) that is 30 Å high.", "dft": "Plane-wave PAW DFT in our DFT code, with a cutoff of 510 eV (around which the plane waves fade out), a 2×2 mesh of k-points shifted from Γ by 0.5 and 0.5 of a step, Gaussian smearing of 0.01 eV and a dipole correction. Each gas is one molecule in a box, at the same cutoff. Structures were converged on r²SCAN+rVV10's own forces, to 0.03 eV/Å unless a doubt says otherwise, by our optimiser, in which a learned potential only chooses the next point. Each energy is then a single point with a search for lower electronic states, magnetic ones included. The values in HSE06-D3(BJ), rev-vdW-DF2 and RPBE are such single points on r²SCAN+rVV10's structures, and not those methods' own minima or saddles. RPBE has no dispersion term, so can put a state that dispersion binds, as it does a large adsorbed molecule, far too high.", "search": "Paths were searched with the potential PET-MAD (PET-MAD-S 1.6, learned from r²SCAN without spin), with D3(BJ) added. From 2 choices of reacting atoms it relaxed 224 poses with the bonds half made, tried to climb from 32 of them to saddles, and drove the bonds from 20 other starts, and found 49 paths, repeats included. A second learned potential made 157 further searches for saddles and relaxed 200 poses of the adsorbed gas. The path that is given began as the second potential's proposal. 4 of the lowest paths were then tried in DFT. The record gives one that runs downhill from the gas if there is one, and otherwise the lowest, preferring those without side reactions. Each saddle has a negative curvature in DFT, and was followed down on both sides. A lower path, or another reaction altogether, may exist. Any barrier between the gas and the path's start wasn't searched for in DFT.", "zero_point_terms": "They are harmonic, from the vibrations of 16 atoms at and around the reacting bonds, with all the others held. Each is for r²SCAN+rVV10's own states, and needn't suit a method whose value is between others. None is given for a value whose free molecule isn't wholly among those atoms.", "warnings": "The optimiser's points go through the program's interface for dynamics, which can warn of a trajectory's energy whenever the search jumps to an unrelated structure. A real change of electronic state at a given structure shows against its single point, and is then listed as a doubt."}, "known_errors": ["This sort of step hasn't been checked against measurements. Where 17 of our saddles' energies from the gas were set against experiments, mostly for small molecules on silicon and metals, r²SCAN+rVV10 was off by 0.38 eV on average (70% of their mean size), and too low in 16. On the same structures the error was 0.30 eV (55%) in rev-vdW-DF2, 0.28 eV (51%) in RPBE.", "In 97 random steps of this kind, searched with one potential, a second search with twice the tries found a path more than 0.1 eV lower, or one with no barrier, in 16, where barriers averaged 0.9 eV. Three slower ones hadn't ended, and neither search can find a mechanism that wasn't among its routes.", "On our structures, mostly of non-metals, VASP's single points repeated 133 of r²SCAN+rVV10's barriers to 0.008 eV on average (1% of their mean size), and 159 reaction energies to 0.012 eV (1%). A finer k-mesh moved such values by under 0.01 eV on average (under 1%), and by 0.17 eV at most.", "Energies are electronic ones, extrapolated to no smearing, with no zero-point, thermal or entropy terms and no spin–orbit coupling. They hold for this slab and coverage, and the slab's size wasn't varied for this case."], "doubts": ["Some of these results are doubtful; see the notes after them."], "reacting_bonds": {"site_and_mechanism": "at a SiH bonded to three Si, with that group's own hydrogen", "bonds_to_form": ["H79–N112", "Co81–Si55"], "bonds_to_break": ["Si55–H79"], "bonds_free_to_break_or_stay": ["Co81–N112", "Co81–N115"]}, "outcome": "One saddle was found on the path. The path's largest rise is from the path's end to the products apart.", "values": [{"quantity": "barrier", "definition": "The energy of the saddle less that of the adsorbed complex. The path itself starts 0.12 eV above the latter, and no barrier between those two was calculated.", "eV": {"r²SCAN+rVV10": 0.62, "HSE06-D3(BJ)": 0.69, "rev-vdW-DF2": 0.65, "RPBE": 2.19}, "agreement": "The slab's 3 methods with dispersion span 0.07 eV, or 11% of r²SCAN+rVV10's value.", "zero_point_term_to_add_eV": {"r²SCAN+rVV10": -0.07}}, {"quantity": "saddle's energy from the gas", "definition": "The energy of the saddle less that of the reactants apart. It's negative where the saddle lies below the gas's level.", "eV": {"r²SCAN+rVV10": -0.19, "HSE06-D3(BJ)": -0.29, "rev-vdW-DF2": -0.15, "RPBE": 2.86}, "agreement": "The slab's 3 methods with dispersion agree on the sign, and span 0.14 eV, or 74% of r²SCAN+rVV10's value. RPBE, without dispersion, has the opposite sign to r²SCAN+rVV10."}, {"quantity": "reverse barrier", "definition": "The energy of the saddle less that of the path's end.", "eV": {"r²SCAN+rVV10": 0.86, "HSE06-D3(BJ)": 0.92, "rev-vdW-DF2": 0.85, "RPBE": 0.94}, "agreement": "The slab's 3 methods with dispersion span 0.07 eV, or 8% of r²SCAN+rVV10's value.", "zero_point_term_to_add_eV": {"r²SCAN+rVV10": -0.2}}, {"quantity": "largest rise", "definition": "Each method's own largest rise from one state to a later one, between the reactants and the products, among the states that it calculated. In r²SCAN+rVV10 it's from the path's end to the products apart.", "eV": {"r²SCAN+rVV10": 1.57, "HSE06-D3(BJ)": 1.62, "rev-vdW-DF2": 1.38, "RPBE": 2.86}, "agreement": "The slab's 3 methods with dispersion span 0.24 eV, or 15% of r²SCAN+rVV10's value."}, {"quantity": "adsorption energy", "definition": "The energy of the adsorbed complex less that of the reactants apart. It's negative where the gas binds, before it reacts. Only places near the reacting sites were searched.", "eV": {"r²SCAN+rVV10": -0.8, "HSE06-D3(BJ)": -0.98, "rev-vdW-DF2": -0.8, "RPBE": 0.67}, "agreement": "The slab's 3 methods with dispersion agree on the sign, and span 0.18 eV, or 22% of r²SCAN+rVV10's value. RPBE, without dispersion, has the opposite sign to r²SCAN+rVV10."}, {"quantity": "reaction energy", "definition": "The energy of the products apart less that of the reactants apart. It's negative where the step releases energy. The surface after was relaxed from this path's end, and may not be in its lowest form.", "eV": {"r²SCAN+rVV10": 0.51, "HSE06-D3(BJ)": 0.4, "rev-vdW-DF2": 0.38, "RPBE": 1.01}, "agreement": "The slab's 3 methods with dispersion agree on the sign, and span 0.13 eV, or 25% of r²SCAN+rVV10's value. RPBE, without dispersion, has the same sign as r²SCAN+rVV10."}, {"quantity": "reaction energy to the lowest product found", "definition": "The same equation's energy, to the lowest product of a separate search over sites and conformers, which a learned potential proposed and DFT relaxed. No path to that product was calculated. This case's series take this value. Its route or site, before it relaxed: at a SiH bonded to three Si, with that group's own hydrogen. In it Si55 is bonded to Co81, Si54, Si42 and Si47; Co81 is bonded to H78, N85, N88, Si55, C86 and Si54. Its total moment in r²SCAN+rVV10 is 1.0 μB, unlike that of the surface after the step.", "eV": {"r²SCAN+rVV10": 0.05, "HSE06-D3(BJ)": 0.35, "rev-vdW-DF2": -0.5, "RPBE": 0.18}, "agreement": "The slab's 3 methods with dispersion disagree on the sign, and span 0.85 eV. RPBE, without dispersion, has the same sign as r²SCAN+rVV10."}, {"quantity": "reaction energy before anything leaves", "definition": "The energy of the path's end less that of the reactants apart.", "eV": {"r²SCAN+rVV10": -1.05, "HSE06-D3(BJ)": -1.21, "rev-vdW-DF2": -1.01, "RPBE": 1.91}, "agreement": "The slab's 3 methods with dispersion agree on the sign, and span 0.20 eV, or 19% of r²SCAN+rVV10's value. RPBE, without dispersion, has the opposite sign to r²SCAN+rVV10."}, {"quantity": "desorption energy of what leaves", "definition": "The energy of the products apart less that of the path's end. It includes the surface's relaxation afterwards, and no barrier to it was searched for.", "eV": {"r²SCAN+rVV10": 1.57, "HSE06-D3(BJ)": 1.62, "rev-vdW-DF2": 1.38, "RPBE": -0.9}, "agreement": "The slab's 3 methods with dispersion agree on the sign, and span 0.24 eV, or 15% of r²SCAN+rVV10's value. RPBE, without dispersion, has the opposite sign to r²SCAN+rVV10."}], "rate_constants": {"about": "log₁₀ of rates in s⁻¹ over one saddle at one site, by harmonic transition-state theory. Each takes its method's energies, and r²SCAN+rVV10's quantum vibrations of the atoms that the zero-point terms cover, with those under 50 cm⁻¹ raised to that. The spread is that of the methods with dispersion. It isn't the whole error, since tunnelling, other paths, anharmonic motion and the other atoms' entropy are left out. None is given where a barrier is too low for the theory, or from a molecule that the method binds by under 3kT. They haven't been checked against measurements, and aren't rates of growth or etching.", "tables": [{"of": "From the adsorbed complex over the saddle. The molecule can desorb instead, so this doesn't rank gases by how readily they react. The products lie above this saddle, so the whole step can be far slower.", "rates": [{"celsius": 100, "log10_per_second": {"r²SCAN+rVV10": 5.4, "HSE06-D3(BJ)": 4.5, "rev-vdW-DF2": 4.9, "RPBE": null}, "spread_in_decades": 0.9}, {"celsius": 200, "log10_per_second": {"r²SCAN+rVV10": 7.1, "HSE06-D3(BJ)": 6.3, "rev-vdW-DF2": 6.7, "RPBE": null}, "spread_in_decades": 0.8}, {"celsius": 300, "log10_per_second": {"r²SCAN+rVV10": 8.1, "HSE06-D3(BJ)": 7.5, "rev-vdW-DF2": 7.8, "RPBE": null}, "spread_in_decades": 0.6}, {"celsius": 400, "log10_per_second": {"r²SCAN+rVV10": 8.9, "HSE06-D3(BJ)": 8.3, "rev-vdW-DF2": 8.6, "RPBE": null}, "spread_in_decades": 0.6}]}, {"of": "Backwards from the path's end over the saddle. The molecule can desorb instead, so this doesn't rank gases by how readily they react.", "rates": [{"celsius": 100, "log10_per_second": {"r²SCAN+rVV10": 3.9, "HSE06-D3(BJ)": 3.2, "rev-vdW-DF2": 4.0, "RPBE": null}, "spread_in_decades": 0.8}, {"celsius": 200, "log10_per_second": {"r²SCAN+rVV10": 5.9, "HSE06-D3(BJ)": 5.3, "rev-vdW-DF2": 6.0, "RPBE": null}, "spread_in_decades": 0.7}, {"celsius": 300, "log10_per_second": {"r²SCAN+rVV10": 7.2, "HSE06-D3(BJ)": 6.7, "rev-vdW-DF2": 7.3, "RPBE": null}, "spread_in_decades": 0.6}, {"celsius": 400, "log10_per_second": {"r²SCAN+rVV10": 8.1, "HSE06-D3(BJ)": 7.7, "rev-vdW-DF2": 8.2, "RPBE": null}, "spread_in_decades": 0.5}]}]}, "notes": ["HSE06-D3(BJ)'s values are less sure, since the program warned of the path's end (dispersion reference change)."], "states": {"about": "All of these are r²SCAN+rVV10's, unless a key names another method. An atom's number is its place in the cell, and a bonded neighbour is any atom within about 1.3 times the sum of the covalent radii, which at a saddle can be a mere contact. Energies count from the surface before the step, with any arriving gas far away. An imaginary wavenumber is from DFT's curvature along a direction that the optimiser's model gave, so its size is a lower limit. Stiff vibrations are the harmonic ones above 1300 cm⁻¹, of the atoms around the reacting bonds alone. Bader's charges are left out where their basins were doubtful, and on a slab with covalent bonds between like atoms, where their signs can mislead. Löwdin's are on another scale, and are too positive by the electrons that their orbitals miss, as their mean shows. Atoms' moments are Hirshfeld's. A slab's gap and edges are those of the whole thin slab at its k-points, surface states and underside included, so they aren't the material's own. Those points omit Γ, so they can overstate even the slab's gap, and serve only to compare states. Where a molecule has no bound empty level, its LUMO is a state of its box. The dipole is the whole cell's, and is positive where its positive end is on top.", "in_order": [{"state": "the surface before the step", "is": "a minimum", "lengths_Å": {"Si55–H79": 1.49}, "stiff_vibrations_per_cm": [2154, 2161], "bonded_neighbours_Å": {"Si55": "H79 1.49, Si42 2.36, Si47 2.36, Si54 2.41", "H79": "Si55 1.49"}, "loewdin_charges_e": {"Si55": 0.15, "H79": -0.04, "mean of all atoms": 0.04}, "gap_eV": {"r²SCAN+rVV10": 1.69, "HSE06-D3(BJ)": 2.12}, "band_edges_from_the_vacuum_eV": {"r²SCAN+rVV10": {"highest_filled": -5.24, "lowest_empty": -3.56}, "HSE06-D3(BJ)": {"highest_filled": -5.49, "lowest_empty": -3.37}}, "dipole_e_Å": 0.04}, {"state": "the arriving gas", "is": "a molecule of CoC₁₆H₃₄N₄", "lengths_Å": {"Co81–N112": 2.0, "Co81–N115": 2.0}, "stiff_vibrations_per_cm": [1321, 1332, 1489, 1496, 2942, 2959], "bonded_neighbours_Å": {"Co81": "N115 2.00, N88 2.00, N85 2.00, N112 2.00", "N112": "C113 1.33, C110 1.45, Co81 2.00", "N115": "C113 1.33, C116 1.45, Co81 2.00"}, "loewdin_charges_e": {"Co81": 1.13, "N112": -0.46, "N115": -0.46, "mean of all atoms": 0.04}, "moments_muB": {"molecule": 3.0, "Co81": 2.57}, "homo_lumo_gap_eV": {"r²SCAN+rVV10": 2.29, "HSE06-D3(BJ)": 4.32}}, {"state": "the adsorbed complex", "is": "a minimum off the path, the lowest that was found with the gas whole, which may lie at another site", "energy_eV": -0.8, "lengths_Å": {"Co81–N112": 1.99, "Co81–N115": 2.01, "H95–H74": 2.08, "H122–H77": 2.26}, "stiff_vibrations_per_cm": [1319, 1333, 1490, 1495, 2153, 2163, 2931, 2957], "bonded_neighbours_Å": {"H74": "Si50 1.49", "H77": "Si53 1.49", "Co81": "N112 1.99, N85 1.99, N115 2.01, N88 2.02", "H95": "C83 1.10", "N112": "C113 1.33, C110 1.44, Co81 1.99", "N115": "C113 1.33, C116 1.45, Co81 2.01", "H122": "C110 1.10"}, "loewdin_charges_e": {"H74": -0.06, "H77": -0.07, "Co81": 1.14, "H95": 0.14, "N112": -0.46, "N115": -0.46, "H122": 0.14, "mean of all atoms": 0.04}, "moments_muB": {"cell": 3.0, "Co81": 2.57}, "gap_eV": {"r²SCAN+rVV10": 0.75, "HSE06-D3(BJ)": 1.77}, "dipole_e_Å": 0.08}, {"state": "the path's start", "is": "a minimum", "energy_eV": -0.69, "lengths_Å": {"H79–N112": 2.74, "Co81–Si55": 3.7, "Si55–H79": 1.49, "Co81–N112": 2.19, "Co81–N115": 1.97}}, {"state": "the saddle", "is": "a saddle", "energy_eV": -0.19, "lengths_Å": {"H79–N112": 1.57, "Co81–Si55": 2.71, "Si55–H79": 1.73, "Co81–N112": 2.55, "Co81–N115": 2.0}, "angles_deg": {"Si55–H79–N112": 164, "Co81–N112–H79": 50, "H79–Si55–Co81": 46, "N112–Co81–Si55": 77, "N115–Co81–Si55": 106}, "imaginary_wavenumber_per_cm": 929, "stiff_vibrations_per_cm": [1341, 1355, 1447, 1514, 2179, 2999, 3002], "bonded_neighbours_Å": {"Si55": "H79 1.73, Si42 2.38, Si54 2.39, Si47 2.40, Co81 2.71", "H79": "Si55 1.73", "Co81": "N88 1.97, N115 2.00, N85 2.12, Si55 2.71", "N112": "C113 1.33, C110 1.45", "N115": "C113 1.33, C116 1.46, Co81 2.00"}, "loewdin_charges_e": {"Si55": -0.09, "H79": 0.05, "Co81": 1.17, "N112": -0.37, "N115": -0.46, "mean of all atoms": 0.03}, "moments_muB": {"cell": 3.0, "Co81": 2.53}, "gap_eV": {"r²SCAN+rVV10": 1.55, "HSE06-D3(BJ)": 2.11}, "dipole_e_Å": 0.5}, {"state": "the path's end", "is": "a minimum", "energy_eV": -1.05, "lengths_Å": {"H79–N112": 1.03, "Co81–Si55": 2.58, "Si55–H79": 2.53, "Co81–N112": 2.98, "Co81–N115": 2.08}, "bonded_neighbours_Å": {"Si55": "Si54 2.37, Si47 2.38, Si42 2.38, Co81 2.58", "H79": "N112 1.03", "Co81": "N88 2.04, N85 2.05, N115 2.08, Si55 2.58, Si54 2.71", "N112": "H79 1.03, C113 1.34, C110 1.46", "N115": "C113 1.31, C116 1.48, Co81 2.08"}, "loewdin_charges_e": {"Si55": -0.32, "H79": 0.27, "Co81": 1.13, "N112": -0.29, "N115": -0.41, "mean of all atoms": 0.03}, "moments_muB": {"cell": 3.0, "Co81": 2.47}, "gap_eV": {"r²SCAN+rVV10": 1.11, "HSE06-D3(BJ)": 1.85}, "dipole_e_Å": 0.86, "other_bonds_since_the_reactants": "Si54–Co81 formed"}, {"state": "the surface after the step", "is": "a minimum", "lengths_Å": {"Co81–Si55": 2.33}, "stiff_vibrations_per_cm": [2149], "bonded_neighbours_Å": {"Si55": "Co81 2.33, Si47 2.37, Si42 2.37, Si54 2.42", "Co81": "N88 1.96, N85 2.00, Si55 2.33"}, "loewdin_charges_e": {"Si55": -0.31, "Co81": 0.99, "mean of all atoms": 0.04}, "moments_muB": {"cell": 3.0, "Co81": 2.53, "N88": 0.12}, "gap_eV": {"r²SCAN+rVV10": 1.12, "HSE06-D3(BJ)": 2.08}, "band_edges_from_the_vacuum_eV": {"r²SCAN+rVV10": {"highest_filled": -4.28, "lowest_empty": -3.16}, "HSE06-D3(BJ)": {"highest_filled": -4.61, "lowest_empty": -2.53}}, "dipole_e_Å": 0.6}, {"state": "the leaving gas", "is": "a molecule of C₈H₁₈N₂", "lengths_Å": {"H79–N112": 1.01}, "stiff_vibrations_per_cm": [1349, 1367, 1512, 1670, 2945, 3055, 3606], "bonded_neighbours_Å": {"H79": "N112 1.01", "N112": "H79 1.01, C113 1.37, C110 1.46", "N115": "C113 1.28, C116 1.45"}, "loewdin_charges_e": {"H79": 0.31, "N112": -0.34, "N115": -0.37, "mean of all atoms": 0.04}, "homo_lumo_gap_eV": {"r²SCAN+rVV10": 4.92, "HSE06-D3(BJ)": 5.2}}]}, "structures": {"about": "Positions in Å of the reacting groups and the atoms that hold them, with the vacuum along +z. The slab is periodic in its plane, so two bonded atoms may be printed a cell apart. The minima and saddles are r²SCAN+rVV10's.", "the path's start": "Si42 6.87 9.43 13.73; Si47 9.59 12.16 13.72; Si54 10.36 8.66 14.93; Si55 8.67 10.36 14.93; H79 8.34 10.72 16.33; Co81 9.48 9.59 18.45; C82 13.30 8.26 17.48; C83 12.97 9.24 18.61; C84 13.15 8.58 19.98; N85 11.63 9.81 18.47; C86 11.43 11.09 18.75; C87 12.54 12.03 19.15; N88 10.14 11.45 18.66; C89 9.72 12.80 18.98; C90 9.48 12.98 20.48; C91 8.46 13.17 18.20; H92 12.58 7.45 17.43; H93 14.29 7.83 17.64; H94 13.31 8.76 16.51; H95 13.72 10.05 18.53; H96 14.17 8.23 20.11; H97 12.92 9.29 20.78; H98 12.47 7.73 20.08; H99 12.16 12.99 19.48; H100 13.13 11.60 19.95; H101 13.21 12.20 18.30; H102 10.50 13.51 18.66; H103 9.14 13.99 20.71; H104 8.72 12.27 20.81; H105 10.39 12.78 21.05; H106 7.63 12.55 18.53; H107 8.20 14.22 18.37; H108 8.60 13.02 17.13; C109 5.69 10.88 17.37; C110 5.96 9.93 18.53; C111 5.76 10.63 19.87; N112 7.30 9.35 18.46; C113 7.51 8.09 18.77; C114 6.46 7.08 19.13; N115 8.81 7.75 18.72; C116 9.25 6.44 19.18; C117 10.47 5.97 18.39; C118 9.56 6.46 20.68; H119 4.70 11.34 17.48; H120 6.43 11.68 17.30; H121 5.69 10.34 16.42; H122 5.21 9.14 18.45; H123 5.88 9.92 20.70; H124 6.49 11.43 20.01; H125 4.76 11.07 19.94; H126 6.39 6.32 18.34; H127 6.71 6.56 20.06; H128 5.47 7.52 19.25; H129 8.45 5.70 19.00; H130 10.77 4.97 18.70; H131 11.30 6.65 18.58; H132 10.27 5.96 17.32; H133 9.92 5.49 21.03; H134 10.33 7.21 20.87; H135 8.68 6.74 21.26", "the saddle": "Si42 6.92 9.43 13.76; Si47 9.56 12.12 13.83; Si54 10.38 8.63 14.87; Si55 8.69 10.29 15.11; H79 8.01 10.15 16.69; Co81 9.71 9.76 17.56; C82 13.46 8.33 17.27; C83 13.07 9.33 18.36; C84 13.18 8.68 19.74; N85 11.75 9.90 18.14; C86 11.50 11.16 18.49; C87 12.55 12.07 19.07; N88 10.25 11.54 18.23; C89 9.72 12.83 18.64; C90 9.36 12.82 20.13; C91 8.51 13.19 17.80; H92 12.73 7.53 17.18; H93 14.42 7.87 17.51; H94 13.55 8.82 16.30; H95 13.81 10.14 18.32; H96 14.22 8.40 19.95; H97 12.84 9.35 20.53; H98 12.57 7.77 19.78; H99 12.12 13.01 19.43; H100 13.07 11.59 19.90; H101 13.29 12.31 18.31; H102 10.49 13.60 18.47; H103 8.96 13.79 20.44; H104 8.60 12.06 20.31; H105 10.22 12.59 20.75; H106 7.74 12.44 17.94; H107 8.11 14.16 18.09; H108 8.77 13.23 16.74; C109 5.52 11.14 16.90; C110 5.84 10.23 18.07; C111 5.66 10.95 19.41; N112 7.18 9.70 17.94; C113 7.50 8.48 18.37; C114 6.49 7.55 19.00; N115 8.77 8.12 18.21; C116 9.23 6.88 18.84; C117 10.40 6.26 18.10; C118 9.62 7.15 20.30; H119 4.58 11.67 17.07; H120 6.30 11.89 16.74; H121 5.41 10.56 15.98; H122 5.10 9.42 18.03; H123 5.90 10.29 20.24; H124 6.33 11.82 19.47; H125 4.64 11.30 19.53; H126 6.32 6.69 18.34; H127 6.86 7.16 19.95; H128 5.54 8.03 19.18; H129 8.42 6.14 18.82; H130 10.69 5.32 18.57; H131 11.26 6.93 18.13; H132 10.16 6.06 17.05; H133 9.99 6.25 20.78; H134 10.40 7.92 20.32; H135 8.77 7.53 20.87", "the path's end": "Si42 6.94 9.46 13.79; Si47 9.55 12.11 13.78; Si54 10.32 8.70 14.83; Si55 8.67 10.38 15.15; H79 7.51 10.13 17.38; Co81 9.84 9.62 17.33; C82 13.43 8.31 17.20; C83 13.04 9.23 18.35; C84 13.20 8.50 19.68; N85 11.69 9.76 18.19; C86 11.41 11.00 18.60; C87 12.43 11.90 19.24; N88 10.15 11.35 18.34; C89 9.63 12.65 18.73; C90 9.19 12.63 20.20; C91 8.47 13.07 17.84; H92 12.74 7.47 17.10; H93 14.42 7.89 17.37; H94 13.44 8.84 16.25; H95 13.75 10.06 18.33; H96 14.25 8.22 19.85; H97 12.88 9.12 20.52; H98 12.61 7.58 19.70; H99 11.97 12.77 19.70; H100 13.00 11.37 19.99; H101 13.12 12.26 18.47; H102 10.41 13.42 18.61; H103 8.77 13.60 20.50; H104 8.42 11.87 20.34; H105 10.02 12.39 20.86; H106 7.65 12.36 17.95; H107 8.11 14.06 18.12; H108 8.76 13.09 16.79; C109 5.23 11.00 17.11; C110 5.61 10.16 18.32; C111 5.51 10.97 19.61; N112 6.96 9.65 18.10; C113 7.44 8.47 18.53; C114 6.49 7.62 19.32; N115 8.67 8.14 18.21; C116 9.19 6.88 18.78; C117 10.33 6.31 17.97; C118 9.65 7.13 20.22; H119 4.31 11.56 17.30; H120 6.01 11.73 16.89; H121 5.08 10.38 16.23; H122 4.92 9.32 18.38; H123 5.88 10.41 20.47; H124 6.11 11.89 19.53; H125 4.48 11.26 19.80; H126 5.77 7.15 18.63; H127 6.99 6.83 19.88; H128 5.92 8.22 20.02; H129 8.40 6.13 18.77; H130 10.63 5.34 18.39; H131 11.19 6.97 18.00; H132 10.06 6.15 16.92; H133 10.08 6.23 20.65; H134 10.40 7.92 20.22; H135 8.82 7.47 20.85"}, "notes_on_the_results": {"doubts": ["In the saddle the molecule comes within 2.3 Å of its periodic image, so the values are those of a crowded layer.", "The relaxation of the arriving gas ran out of steps, with a largest force of 0.07 eV/Å."]}, "run_times": ["search for the step's paths with the learned potential PET-MAD and D3(BJ) (135 atoms): 8,480 s on 16 vCPUs (AMD EPYC).", "first guesses at the step's saddles with the learned potential PET-MAD and D3(BJ) (135 atoms): 998 s on 16 vCPUs (AMD EPYC).", "searches for saddles and their ends with a learned potential, and not DFT, 3 runs (135 atoms): 29 to 141 s each on one shared H100.", "turning groups about their bonds, with no energies: 6 s on 4 vCPUs (AMD EPYC).", "relaxations with a learned potential, and not DFT, 2 runs (107 to 135 atoms): 17 to 55 s each on one shared H100.", "checks of the proposed structures with the learned potential PET-MAD and D3(BJ), 2 runs (135 atoms): 189 to 850 s each on 8 vCPUs (AMD EPYC, Intel Xeon).", "r²SCAN+rVV10 relaxation in our DFT code, with the learned potential PET-MAD choosing the steps, 10 runs (80 to 135 atoms): 33 to 983 s each on 16 vCPUs (AMD EPYC, Intel Xeon).", "r²SCAN+rVV10 single point in our DFT code, with a search for lower electronic states, 13 runs (80 to 135 atoms): 61 to 710 s each on 16 vCPUs (AMD EPYC, AMD EPYC 9755, Intel Xeon, Intel Xeon 6975P-C).", "r²SCAN+rVV10 relaxation of a molecule in our DFT code, with the learned potential PET-MAD choosing the steps, 2 runs (55 atoms): 458 to 1,607 s each on 16 vCPUs (AMD EPYC, Intel Xeon).", "r²SCAN+rVV10 single point of a molecule in our DFT code, with a search for lower electronic states (55 atoms): 171 s on 16 vCPUs (Intel Xeon).", "r²SCAN+rVV10 search for saddles and their ends in our DFT code, with the learned potential PET-MAD choosing the steps (135 atoms): 9,227 s on 16 vCPUs (AMD EPYC).", "search for the lowest product with the learned potential PET-MAD and D3(BJ) (135 atoms): 1,119 s on 16 vCPUs (AMD EPYC).", "r²SCAN+rVV10 relaxation of a molecule in our DFT code, with the learned potential PET-MAD choosing the steps, 2 runs (28 atoms): 120 to 282 s each on 8 vCPUs (Intel Xeon).", "r²SCAN+rVV10 single point of a molecule in our DFT code, with a search for lower electronic states, 2 runs (28 atoms): 68 to 94 s each on 8 vCPUs (AMD EPYC 9755).", "rev-vdW-DF2 single point in our DFT code, with a search for lower electronic states, 2 runs (80 to 107 atoms): 32 to 261 s each on 16 vCPUs (AMD EPYC, Intel Xeon).", "RPBE single point in our DFT code, with a search for lower electronic states, 2 runs (80 to 107 atoms): 24 to 128 s each on 16 vCPUs (AMD EPYC, Intel Xeon).", "HSE06-D3(BJ) single point in our DFT code, with a search for lower electronic states (107 atoms): 46 s on one H100.", "ωB97M-V single point in our DFT code, with a search for lower electronic states (107 atoms): 125 s on one H100.", "rev-vdW-DF2 single point of a molecule in our DFT code, with a search for lower electronic states (55 atoms): 96 s on 16 vCPUs (AMD EPYC 9755).", "RPBE single point of a molecule in our DFT code, with a search for lower electronic states (55 atoms): 51 s on 16 vCPUs (AMD EPYC 9755).", "HSE06-D3(BJ) single point of a molecule in our DFT code, with a search for lower electronic states, 2 runs (28 to 55 atoms): 10 to 18 s each on one H100.", "rev-vdW-DF2 single point of a molecule in our DFT code, with a search for lower electronic states (28 atoms): 43 s on 8 vCPUs (AMD EPYC 9755).", "RPBE single point of a molecule in our DFT code, with a search for lower electronic states (28 atoms): 33 s on 8 vCPUs (Intel Xeon).", "HSE06-D3(BJ) single point in our DFT code, with a search for lower electronic states (80 atoms): 20 s on one H200.", "rev-vdW-DF2 single points on 4 structures in our DFT code, with a search for lower electronic states (135 atoms): 1,086 s on 16 vCPUs (Intel Xeon).", "RPBE single points on 4 structures in our DFT code, with a search for lower electronic states (135 atoms): 968 s on 16 vCPUs (Intel Xeon).", "HSE06-D3(BJ) single points on 4 structures in our DFT code, with a search for lower electronic states (135 atoms): 182 s on one H100.", "r²SCAN+rVV10 force constants by finite differences in our DFT code, 6 runs (55 to 135 atoms): 232 to 4,389 s each on 16 vCPUs (AMD EPYC, AMD EPYC 9755, Intel Xeon, Intel Xeon 6975P-C, Intel Xeon Platinum 8488C).", "r²SCAN+rVV10 force constants by finite differences in our DFT code (28 atoms): 1,211 s on 8 vCPUs (Intel Xeon)."]}